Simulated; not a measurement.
{"material": "amorphous Ta₈₈La₁₂ oxide", "nominal_atomic_percent": {"La": 3.55, "O": 70.41, "Ta": 26.04}, "how_its_cells_were_made": "The learned potential PET-MAD-S 1.6 cooled 6 melts of about 101 atoms (starting temperature 4000 to 4500 K) at 89 to 98 K/ps, with its pressure corrected to DFT's, to 45% of their starting temperature, and then to 300 K in a few ps. VASP, in r²SCAN+rVV10 without spin, then relaxed each glass's atoms and volume at 0 K. Springs kept the hot anions from pairing. So fast a quench leaves more disorder than a real glass has, and the composition may really crystallise or unmix.", "cell": "Number 3 of 6. One cell's values scatter about the glass's.", "atoms_in_the_cell": {"La": 4, "O": 71, "Ta": 26}, "structure": {"method": "A learned potential's quench, last relaxed in r²SCAN+rVV10 by our DFT code.", "cubic_cell_side_angstrom": 11.334, "positions_angstrom": {"La": [[5.0, 2.49, 8.29], [1.42, 0.1, 5.95], [0.95, 6.81, 1.34], [10.03, 3.51, 0.38]], "O": [[3.06, 10.27, 1.92], [3.62, 4.8, 10.44], [2.64, 2.57, 1.17], [6.46, 2.59, 1.62], [9.48, 7.85, 7.33], [0.01, 7.5, 5.26], [7.69, 7.72, 0.93], [4.95, 5.81, 4.39], [3.08, 0.7, 4.14], [1.53, 11.0, 10.84], [3.43, 9.68, 5.74], [6.98, 9.99, 6.23], [8.27, 1.49, 0.07], [1.08, 0.89, 2.09], [2.36, 6.0, 3.08], [4.2, 8.25, 3.36], [10.1, 5.96, 0.9], [7.27, 6.61, 5.93], [9.1, 8.68, 10.31], [0.04, 8.91, 8.95], [5.62, 1.86, 4.61], [9.65, 1.8, 2.37], [6.45, 4.57, 7.89], [10.32, 7.99, 2.65], [4.74, 10.15, 7.93], [7.75, 4.19, 10.62], [3.85, 8.04, 9.22], [2.82, 3.41, 3.89], [1.77, 6.74, 10.15], [3.25, 1.65, 6.63], [5.52, 3.0, 10.7], [0.61, 2.29, 10.64], [8.01, 0.51, 3.84], [4.98, 5.17, 1.62], [2.01, 10.92, 8.16], [6.26, 0.85, 6.96], [1.68, 4.08, 8.84], [0.95, 4.7, 11.3], [4.75, 7.03, 6.81], [10.67, 0.16, 9.58], [0.37, 8.76, 0.36], [6.73, 11.24, 1.38], [5.33, 10.6, 4.1], [8.9, 6.12, 3.85], [7.8, 5.05, 1.73], [9.7, 10.56, 0.83], [5.74, 6.75, 10.64], [2.03, 8.09, 7.21], [0.24, 6.21, 7.64], [2.9, 1.91, 9.61], [10.16, 4.76, 9.6], [3.42, 7.23, 0.97], [11.16, 9.78, 6.24], [4.31, 0.71, 0.4], [6.15, 0.75, 9.56], [4.43, 3.89, 6.24], [0.4, 1.98, 4.49], [9.42, 3.32, 4.57], [8.45, 10.98, 8.33], [0.25, 3.83, 2.3], [8.01, 6.47, 9.24], [7.06, 8.56, 8.2], [9.36, 1.1, 6.16], [6.46, 9.67, 10.2], [0.21, 1.53, 7.72], [8.76, 2.6, 8.63], [1.49, 9.52, 3.96], [6.89, 4.22, 5.19], [8.95, 8.85, 4.87], [10.55, 10.98, 4.03], [9.1, 4.88, 7.02]], "Ta": [[1.26, 0.85, 9.22], [8.55, 0.42, 1.56], [10.65, 9.67, 10.55], [6.54, 10.53, 8.33], [8.26, 4.71, 8.8], [0.11, 8.12, 7.21], [5.6, 5.38, 6.14], [3.43, 9.9, 3.84], [9.61, 1.1, 8.06], [2.24, 3.4, 10.77], [7.99, 8.28, 6.4], [6.38, 4.21, 0.75], [3.87, 2.3, 5.03], [3.8, 8.57, 7.38], [8.62, 4.84, 5.21], [2.48, 0.36, 0.94], [8.86, 6.71, 2.0], [0.6, 5.46, 9.28], [9.86, 1.39, 4.31], [4.07, 6.42, 2.82], [1.38, 2.61, 2.93], [6.56, 0.21, 5.07], [7.29, 7.99, 10.29], [10.85, 8.99, 4.26], [6.06, 1.23, 0.1], [3.8, 6.71, 10.55]]}}, "density": {"method": "The volume that VASP's r²SCAN+rVV10 gave after the learned potential's quench.", "known_error": "It was 4% from the measured density (root mean square) in 45 oxide glasses and dense films.", "g_per_cm3": 7.3}, "thermal_conductivity": {"method": "Calculated by the harmonic theory of Allen and Feldman, in r²SCAN+rVV10 without spin, by our plane-wave PAW DFT code. That relaxed the cell's atoms again at its volume, to 0.003 eV/Å, and found its force constants by perturbation theory, at 500 eV and Γ. They were interpolated to 4×4×4 wavevectors, with the long-ranged forces of the Born charges. A mode's diffusivity sums its couplings to the others by the heat flux, and we gave that sum's delta function a Gaussian's standard deviation of 1 meV, which is four spacings of the lower half of the modes. The modes have Bose–Einstein statistics, and the structure is frozen at every temperature. Anharmonicity, the long free paths of sound waves, any electrons' heat and a film's interfaces are left out.", "known_error": "It usually reads low, and it failed its check on films. For about 55 bulk oxide glasses at room temperature, it gave a median 0.8 of the measured value, and 0.65 to 1.1 for eight in ten. About a quarter of those were measured as diffusivities, which we multiplied by our own heat capacities. For 19 oxide and nitride films the median was 0.8 too, but that range was 0.5 to 1.6, and it predicted the changes between one laboratory's films no better than assuming none. In–Zn and In–Ga–Zn oxides read 0.45 to 0.75, and no oxide of Hf or Zr could be checked. Other temperatures are nearly unchecked, and the cold values can be much lower still, as Si₃N₄'s was at 100 K.", "at_300_k_w_per_m_k": 0.663, "along_x_y_and_z_at_300_k_w_per_m_k": [0.718, 0.636, 0.635], "by_temperature_w_per_m_k": {"100 K": 0.362, "150 K": 0.481, "200 K": 0.563, "250 K": 0.621, "300 K": 0.663, "400 K": 0.718, "500 K": 0.749, "600 K": 0.769}}, "dielectric_response": {"method": "Perturbation theory in r²SCAN+rVV10 by our DFT code, on a shifted 2×2×2 mesh, with the ions' part from the harmonic modes at Γ. One soft mode can dominate that part in a cell.", "known_error": "These weren't themselves checked against measurements. In 356 oxide cells both constants were a median 2% above those of a method in VASP, whose static constant erred by about 25% against measured oxides. That one was 1.6 to 1.8 times too high for five of nine films with much La or Zr, and only 0.4 to 0.6 of the four highest measured constants, those of Nb₂O₅, SrTa₂O₆, LaLuO₃ and a bismuth borate.", "electronic_dielectric_constant": 4.21, "static_dielectric_constant": 22.0, "mean_born_charges_e": {"La": 4.32, "O": -2.5, "Ta": 6.15}}, "run_times": ["r²SCAN+rVV10 relaxation, perturbation theory with a field and Allen–Feldman sums in our DFT code (101 atoms): 860 s on 16 vCPUs (AMD EPYC)."]}